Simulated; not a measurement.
{"formula": "Na4CoO3", "space_group": "Cc", "property": "orbital make-up of the electronic states", "method": {"name": "r²SCAN+U (U = 2.3 eV on Co), with Löwdin's projections of the states", "program": "our DFT code", "known_error": "In our tests on eleven compounds of Cr to Ni, VASP's U, which acts on other orbitals than our DFT code's, gave the d states 1 to 9 points more of the valence edge, in one made the lowest empty state another band's, and moved the d states' centre up by up to 0.4 eV and the anion's p down by up to 0.6 in the five where those were compared, while another choice of orbitals often changes a share by 10 to 60% of itself."}, "notes": ["Our DFT code projects the states on free atoms' orbitals, made orthogonal by Löwdin's method, and our own script averages over energy, so counts and shares are approximate.", "A shell's centre is the mean energy of the middle 80% of its filled states, over all its element's atoms, and its marks are the means around their 10% and 90% points. Its count includes its share of the bonds, so a formally empty shell has one too.", "What a shell has below the lowest energy that is counted, as in the 2s bands of N, O and F, is left out, so its count can be short.", "Energies are from the valence-band top, and states are counted down to −12 eV. A shell may have gaps between its marks, so its centre is a mean and needn't be a level. Weight in a distant band can pull a mark far out, and the centre too.", "The U lowers the filled states of the shell that it acts on and raises the empty ones, so these figures depend on its size.", "The shares of the highest filled and the lowest empty state are means over any states that are degenerate with them. Those within 0.3 eV can differ, since a flatter band nearby can outweigh that state.", "The remaining notes are on the crystal's structure and ground state.", "In our tests on oxides, the gap in r²SCAN with a U missed measured ones by 0.5 eV on average, and was about as often too wide as too narrow.", "r²SCAN+U can choose the wrong magnetic order, or give one to a crystal that really has none."], "caution": "Some of these results are doubtful; see the notes after them.", "values": {"filled_shells": {"Co 3d": {"electrons_per_atom": 7.2, "centre_eV": -2.96, "lower_mark_eV": -5.1, "upper_mark_eV": -0.2}, "O 2p": {"electrons_per_atom": 5.3, "centre_eV": -2.03, "lower_mark_eV": -3.7, "upper_mark_eV": -0.5}}, "shares_within_0.3_eV_of_the_valence_band_top_percent": {"O 2p": 56, "Co 3d": 40, "the rest": 4}, "shares_within_0.3_eV_of_the_conduction_band_bottom_percent": {"Co 3d": 15, "O 2p": 7, "the rest": 78}, "shares_of_the_highest_filled_state_percent": {"Co 3d": 51, "O 2p": 46, "the rest": 2}, "shares_of_the_lowest_empty_state_percent": {"Co 3d": 16, "O 2p": 4, "the rest": 80}}, "structure": {"cell": {"a": 10.946, "b": 5.72, "c": 8.093, "beta": 113.68}, "sites": [["Na", "4a", 0, 0.158, 0], ["Na", "4a", 0.1002, 0.2877, 0.7187], ["Na", "4a", 0.1764, 0.1646, 0.4034], ["Na", "4a", 0.4035, 0.1555, 0.8143], ["Co", "4a", 0.2726, 0.3536, 0.1199], ["O", "4a", 0.1048, 0.4946, 0.9773], ["O", "4a", 0.2226, 0.0508, 0.1622], ["O", "4a", 0.4365, 0.4916, 0.2094]], "relaxed_in": "r²SCAN+U (U = 2.3 eV on Co)", "starting_structure": "a measured one from the Crystallography Open Database"}, "ground_state": {"method": "r²SCAN+U", "program": "our DFT code", "energy_above_hull_meV_per_atom": 0, "magnetic_order": "antiferromagnetic"}, "notes_on_the_results": {"notes": ["The rest of the states lies in shells that aren't named, such as most elements' outer s, or in no orbital, as between the atoms. At the conduction-band bottom it is so large that the named shells are a poor description. Most metals' empty p shells aren't projected on, so their neighbours' counts and shares take in part of that weight.", "The remaining notes are on the crystal's structure and ground state.", "The crystal's relaxation moved far from the starting structure.", "The electrons with a U may settle in several states, and this is the lowest that a search found in this cell."]}, "run_times": {"this_property": ["Our DFT code, r²SCAN+U single point with density of states (32 atoms, 60 k-points, 480-point k-mesh for the density of states, spin-polarised): 10 min on 16 vCPUs (AMD EPYC)."]}}